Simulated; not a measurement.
{"formula": "C11H9NO4", "space_group": "P2_1", "property": "Bader charges", "method": {"name": "r²SCAN+rVV10, with Bader's analysis of the density", "program": "our DFT code", "known_error": "In our tests on over 100 crystals, our DFT code's and VASP's mean charges of an element differed by 0.01 e in the median, and by about 0.3 e at most, in perchlorates, where our DFT code's match a calculation with all the electrons."}, "notes": ["Sites are numbered by element in the order of the structure's list, and are given only where an element's atoms differ by 0.05 e or more.", "A Bader charge is not an oxidation state: in a salt it's usually smaller, and in an alloy it also counts how the atoms share the space.", "Our own script averages the atoms' charges, and gives any maximum of the density on a bond between two like atoms of a non-metal or metalloid to those atoms.", "The remaining notes are on the crystal's structure and ground state.", "In a crystal of molecules, the gap in r²SCAN+rVV10 was typically 35 to 45% narrower than by G₀W₀ in our tests."], "values": {"mean_charges_e": {"C": 0.44, "H": 0.14, "O": -1.22, "N": -1.26}, "charges_of_unlike_sites_e": {"C1": 0.0, "C2": -0.05, "C3": 0.37, "C4": -0.02, "C5": -0.02, "C6": 1.48, "C7": -0.05, "C8": 1.47, "C9": 1.7, "C10": -0.01, "C11": 0.01, "H1": 0.02, "H2": 0.07, "H3": 0.1, "H4": 0.04, "H5": 0.05, "H6": 0.14, "H7": 0.65, "H8": 0.1, "H9": 0.1}, "mean_basin_volumes_Å3": {"C": 8.9, "H": 5.8, "O": 17.4, "N": 11.1}}, "structure": {"cell": {"a": 5.202, "b": 10.578, "c": 8.707, "beta": 102.62}, "sites": [["C", "2a", 0.0318, 0, 0.2972], ["C", "2a", 0.0182, 0.904, 0.7813], ["C", "2a", -0.0051, 0.5953, 0.5776], ["C", "2a", 0.0488, 0.3106, 0.1233], ["C", "2a", 0.1285, 0.7879, 0.0196], ["C", "2a", 0.1139, 0.4455, 0.3788], ["C", "2a", 0.2496, 0.9739, 0.8271], ["C", "2a", 0.2692, 0.0613, 0.6976], ["C", "2a", 0.2554, 0.6669, 0.6148], ["C", "2a", 0.3592, 0.858, 0.0652], ["C", "2a", 0.4222, 0.954, 0.9696], ["H", "2a", -0.0043, 0.5473, 0.8163], ["H", "2a", 0.0874, 0.7145, 0.0979], ["H", "2a", 0.1612, 0.1664, 0.4341], ["H", "2a", 0.1123, 0.4243, 0.7105], ["H", "2a", 0.2292, 0.9603, 0.3248], ["H", "2a", 0.229, 0.2564, 0.1591], ["H", "2a", 0.4288, 0.8028, 0.5341], ["H", "2a", 0.4894, 0.8376, 0.1775], ["H", "2a", 0.4014, 0.5104, -0.006], ["O", "2a", 0.2559, 0.7596, 0.5125], ["O", "2a", 0.3195, 0.4087, 0.4634], ["O", "2a", 0.439, 0.1372, 0.6884], ["O", "2a", 0.434, 0.6439, 0.7259], ["N", "2a", 0.0447, 0.0383, 0.5781]], "relaxed_in": "r²SCAN+rVV10", "starting_structure": "a measured one from the Crystallography Open Database"}, "ground_state": {"method": "r²SCAN+rVV10", "program": "our DFT code", "energy_above_hull_meV_per_atom": 194, "magnetic_order": "none"}, "notes_on_the_results": {"notes": ["The remaining notes are on the crystal's structure and ground state.", "Its volume ends 9% smaller than in the measured structure from which it began. The calculation leaves out thermal and zero-point expansion."]}, "run_times": {"this_property": ["Our DFT code, r²SCAN+rVV10 single point with Bader charges (50 atoms, 84 k-points): 33 s on 16 vCPUs (AMD EPYC)."]}}